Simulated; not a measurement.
{"formula": "Zr2SiAsTe2", "space_group": "P-4m2", "property": "Bader charges", "method": {"name": "r²SCAN+rVV10, with Bader's analysis of the density", "program": "our DFT code", "known_error": "In our tests on over 100 crystals, our DFT code's and VASP's mean charges of an element differed by 0.01 e in the median, and by about 0.3 e at most, in perchlorates, where our DFT code's match a calculation with all the electrons."}, "notes": ["A Bader charge is not an oxidation state: in a salt it's usually smaller, and in an alloy it also counts how the atoms share the space.", "Our own script averages the atoms' charges, and gives any maximum of the density on a bond between two like atoms of a non-metal or metalloid to those atoms.", "Electrons between the atoms, as in an electride, count as an atom's unless the density has a maximum there.", "The values leave out spin–orbit coupling."], "values": {"mean_charges_e": {"Zr": 1.62, "Si": -0.4, "As": -0.97, "Te": -0.94}, "mean_basin_volumes_Å3": {"Zr": 14.7, "Si": 18.0, "As": 20.9, "Te": 35.8}}, "structure": {"cell": {"a": 3.735, "c": 10.018}, "sites": [["Zr", "2g", 0, 0.5, 0.2072], ["Si", "1a", 0, 0, 0], ["As", "1b", 0.5, 0.5, 0], ["Te", "2g", 0, 0.5, 0.6559]], "relaxed_in": "r²SCAN+rVV10", "starting_structure": "a calculated one from the Materials Project"}, "ground_state": {"method": "r²SCAN+rVV10", "program": "our DFT code", "energy_above_hull_meV_per_atom": 14, "magnetic_order": "none"}, "run_times": {"this_property": ["Our DFT code, r²SCAN+rVV10 single point with Bader charges (6 atoms, 845 k-points): 26 s on 4 vCPUs (AMD EPYC)."]}}